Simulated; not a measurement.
{"formula": "RuGa", "space_group": "Pm-3m", "property": "relaxed structure and ground state", "method": {"name": "PBE", "program": "dft", "in_general": "The crystal is relaxed with density functional theory in a plane-wave PAW code, using PBE, a GGA functional, with spin. DFT starts from a learned potential's guess (PET-MAD or PET-OMat) where that lies near the starting structure, and from the starting structure too where the guess goes far. A few collinear magnetic orders are tried wherever a moment survives, and the relaxation keeps the starting symmetry unless such an order lowers it. All this is at 0 K, for perfectly ordered crystals, without zero-point energy, spin–orbit coupling, a Hubbard U or long-range dispersion forces."}, "values": {"volume_Å3_per_atom": 13.88, "density_g_per_cm3": 10.22, "formation_energy_eV_per_atom": -0.269, "band_gap_eV": 0.0, "magnetic_order": "none"}, "structure": {"cell": {"a": 3.028}, "sites": [["Ru", "1a", 0, 0, 0], ["Ga", "1b", 0.5, 0.5, 0.5]], "relaxed_in": "PBE", "starting_structure": "a measured one from the Crystallography Open Database", "before_relaxation": {"space_group": "Pm-3m", "cell": {"a": 3.01}, "sites": [["Ru", "1a", 0, 0, 0], ["Ga", "1b", 0.5, 0.5, 0.5]]}}, "measured": ["Measured at an unlisted temperature: a = 3.010 Å (Monatshefte für Chemie 94, 838, 1963; COD 1523920). The relaxed volume is 1.8% larger."], "notes_on_the_results": {"notes": ["Relaxed RuGa: space group Pm-3m, 2 atoms in the primitive cell, 13.88 Å³ per atom, 10.22 g/cm³", "Neighbours: Ru has 8 Ga at 2.62 Å and 6 Ru at 3.03 Å. Ga has 8 Ru at 2.62 Å and 6 Ga at 3.03 Å.", "Formation energy: −0.269 eV per atom, from hcp Ru (space group P6_3/mmc) and α-Ga (space group Cmce).", "Magnetism: no moments. No lower state came from starting with parallel or opposed spins.", "Band gap (PBE): none, so it is a metal. The density of states at the Fermi level, averaged over about 0.1 eV, is 0.96 per eV per atom."]}, "run_times": {"this_calculation": ["PBE single point, 8 runs: from 1 s (2 atoms, 2,048 k-points, light settings) to 18 s (4 atoms, 1,024 k-points, spin-polarised, light settings) on 4 vCPUs (Intel Xeon), summing to 46 s.", "PBE relaxation, 2 runs (2 atoms): 9 s (3,456 k-points, 5 steps) and 11 s (8,788 k-points, 4 steps) on 4 vCPUs (Intel Xeon).", "PBE single point with band energies (2 atoms, 1,458 k-points, bands at 248 k-points): 3 s on 4 vCPUs (Intel Xeon).", "Together these used 4.6 vCPU-minutes."]}}